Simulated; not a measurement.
{"material": "TaSi₂ on CdS(10-10)", "family": "semiconductors under one contact", "design": {"semiconductor": "CdS", "face": "(10-10)", "contact": "TaSi2"}, "name": "TaSi₂ on CdS(10-10)", "semiconductor": "CdS", "semiconductor_face": "(10-10)", "contact": "TaSi2", "contact_structure": "CrSi₂ type", "contact_space_group": "P6_222", "spin": "none, so any magnetic order is left out", "terminating_element": null, "segregated_element": null, "method": "Periodic cells of alternating semiconductor and contact, each with two interfaces and its own orientation of the contact, which takes the strain. The learned potential PET-MAD chose each cell's endings and arrangement. Our DFT code then relaxed all but the semiconductor's middle in r²SCAN (PAW, 480 eV). A barrier joins r²SCAN's Fermi level to the bulk's HSE06 band edges through the electrostatic potential in that middle, with spin–orbit coupling in the valence edge. It and the interface energy are means of the cell's two interfaces. The interface energy is against the bulk semiconductor and the strained contact, whose strain energy is the learned potential's, at the chemical potentials given, which are in the middle of any range that is left free, and against the pure element for any added atoms. That with no reservoir has each cell at the potentials that favour it least, of those that the two crystals allow. A relaxation has settled once its forces are under 0.12 eV/Å and the next step promises under 0.03 eV, or once they are under 0.35 eV/Å and two steps have gained under 0.03 eV.", "check_against_measurements": {"summary": "The calculated electron barriers were compared with 84 published values, for cleanly laid metals and a few silicides on 16 semiconductors, and their difference between two semiconductors under one contact was 0.42 eV off (root mean square), or 0.38 eV without two partly finished cases. Diamond, SiC, GaN and ZnO were then set aside, as their barriers had been 0.6 to 1.2 eV off in separate checks of changing the contact, and on the other eleven it was 0.30 eV off, against 0.58 eV for predicting none, with barriers that were 0.16 eV too low on average, and nearly 0.4 eV on ZnS, ZnTe and CdTe. The difference between two contacts on one III–V crystal was worse than predicting none, and so was that between two nitrides or other such compounds on Si or Ge. On Ge, counting a later comparison, six of the seven contacts that were calculated under 0.35 eV measure 0.49 to 0.60. The ordered alloys, InAs, GaSb, AlSb, AlP, BP, BAs, BeTe, CdSe, the polar faces of CdS, compound contacts on any of these but Si and Ge, hole barriers, interface energies and the effect of changing the face are unchecked.", "properties": {"electron barrier": {"bar": "missed, with an error in a change of 0.42 eV, against a bar of 0.40 and 1.50 for predicting no change, once two partly finished cases are counted", "least_change_taken_as_resolved": "0.45 eV"}}, "failed": {"a barrier's change between two contacts on one III–V crystal": "an error in a change of 0.22 eV, against a bar of 0.40 and 0.17 for predicting no change", "a barrier's change between two nitrides or other such compounds on Si or Ge": "an error in a change of 0.36 eV, against a bar of 0.40 and 0.26 for predicting no change"}}, "notes": ["with one cell, the barrier is that of the arrangement found, and another search could give a different one", "every interface is clean and at 0 K; the search lets the outer 3 to 4 Å of each crystal mix, which for a reactive metal can take up most or all of the contact, as that may be only 11 Å thick", "the search is short and can miss the lowest arrangement, and the barriers have no image lowering or band bending", "the k-mesh is shifted to leave out the zone's centre, so states at a band's very edge aren't sampled; a negative barrier means that the Fermi level lies in the band, and its size is rough", "VASP supplied the band edges' small steps from the k-mesh to the true extrema, and the spin–orbit shift"], "caution": "Some of these results are doubtful; see the notes after them.", "electron_barrier_eV": 0.11, "hole_barrier_eV": 2.05, "hse06_band_gap_eV": 2.16, "interface_energy_J_per_m2": 1.67, "interface_energy_with_no_reservoir_J_per_m2": 2.32, "values_are": "means over the cells", "cells_without_a_result": 0, "barrier_standard_error_eV": 0.25, "barrier_standard_error_is": "from the difference between a cell's two interfaces", "chemical_potentials_against_the_elements_eV": {"Cd": -0.81, "S": -0.81, "Ta": -0.69, "Si": -0.35}, "cells": [{"contact_face": "(0001)", "contact_strains_percent": [0.8, -5.5], "area_angstrom2": 56.5, "formula": "Cd24S28Si36Ta20", "electron_barrier_eV": 0.11, "hole_barrier_eV": 2.05, "interface_energy_J_per_m2": 1.67, "rough_electron_barriers_at_the_semiconductors_upper_and_lower_faces_from_the_field_in_its_middle_eV": [-0.14, 0.37], "depth_of_the_deepest_atom_whose_bonding_differs_from_the_bulks_angstrom": 4.3, "k_mesh": [4, 4, 1], "largest_force_eV_per_angstrom": 0.177, "relaxation_settled": true, "thickest_mixed_layer_angstrom": 0.0, "contact_atoms": 56, "contact_atoms_over_3.6_angstrom_from_the_semiconductors": 37, "structure_from_the_learned_potential": {"lattice_angstrom": [[4.17, 6.778, 0.0], [-4.17, 6.778, 0.0], [-1.07, -0.161, 37.676]], "species": ["Ta", "Ta", "Ta", "Si", "Si", "Si", "Si", "Si", "Si", "Si", "Si", "Si", "Si", "Si", "Si", "Ta", "Ta", "Ta", "S", "Ta", "S", "S", "S", "Cd", "Cd", "Cd", "S", "S", "Cd", "Cd", "S", "Cd", "S", "Cd", "S", "Cd", "S", "Cd", "S", "Cd", "S", "Cd", "S", "Cd", "S", "Cd", "S", "Cd", "S", "Cd", "S", "Cd", "S", "Cd", "S", "Cd", "S", "Cd", "S", "Cd", "S", "Cd", "Cd", "S", "S", "S", "Cd", "Cd", "S", "S", "S", "Ta", "Si", "Ta", "Si", "Si", "Ta", "Ta", "Si", "Si", "Si", "Si", "Si", "Ta", "Si", "Si", "Ta", "Si", "Ta", "Si", "Si", "Si", "Si", "Ta", "Ta", "Ta", "Si", "Si", "Si", "Si", "Si", "Si", "Si", "Si", "Si", "Ta", "Ta", "Ta"], "cartesian_positions_angstrom": [[-1.646, 6.725, -15.555], [2.521, 4.475, -15.535], [2.527, 8.987, -15.531], [1.084, 6.772, -15.484], [-0.195, 4.436, -15.477], [1.08, 2.237, -15.473], [3.962, 6.692, -15.464], [-0.193, 8.96, -15.433], [1.066, 11.274, -15.427], [-0.89, 3.389, -13.335], [1.819, 3.27, -13.332], [1.778, 7.883, -13.315], [-2.293, 5.58, -13.299], [-0.978, 7.865, -13.3], [3.237, 5.595, -13.28], [0.46, 5.616, -13.256], [0.438, 1.049, -13.235], [0.435, 10.123, -13.124], [1.444, 8.958, -11.147], [2.466, 6.822, -11.147], [-0.553, 11.273, -11.013], [0.351, 5.482, -10.786], [0.632, 0.925, -10.722], [-2.277, 5.285, -10.321], [1.468, 3.232, -10.034], [2.207, 6.612, -8.255], [-2.123, 4.348, -7.887], [2.032, 4.023, -7.709], [-2.042, 6.747, -7.129], [-0.112, 3.377, -6.588], [-0.123, 0.824, -6.622], [0.032, 10.119, -6.622], [0.227, 7.57, -6.672], [0.0, 0.003, -4.214], [0.0, 11.004, -4.214], [0.0, 6.781, -4.214], [0.0, 4.226, -4.214], [2.085, 3.392, -3.01], [-2.085, 7.615, -3.01], [-2.085, 3.392, -3.01], [2.085, 7.615, -3.01], [-2.085, 6.781, -0.602], [-2.085, 4.226, -0.602], [2.085, 6.781, -0.602], [2.085, 4.226, -0.602], [0.0, 10.169, 0.602], [0.0, 7.615, 0.602], [0.0, 3.392, 0.602], [0.0, 0.837, 0.602], [0.0, 6.781, 3.01], [0.0, 4.226, 3.01], [0.0, 0.003, 3.01], [0.0, 11.004, 3.01], [-2.085, 3.392, 4.214], [2.085, 7.615, 4.214], [2.085, 3.392, 4.214], [-2.085, 7.615, 4.214], [2.021, 6.794, 6.637], [2.025, 4.226, 6.621], [-2.06, 6.804, 6.6], [-1.991, 4.23, 6.632], [0.019, 10.084, 7.388], [0.014, 3.24, 7.904], [-0.005, 0.692, 7.825], [-0.036, 7.672, 7.899], [0.33, 4.738, 9.946], [-3.828, 6.317, 10.16], [-0.205, 7.284, 10.496], [1.232, 10.803, 10.837], [-2.664, 8.503, 10.958], [2.338, 7.522, 11.062], [-0.652, 3.08, 11.268], [0.099, 4.441, 13.283], [1.473, 11.06, 13.32], [-1.27, 11.106, 13.351], [-1.257, 6.582, 13.371], [1.478, 6.64, 13.405], [-2.756, 8.818, 13.407], [-0.071, 8.859, 13.409], [0.037, 13.295, 13.452], [-1.22, 2.019, 13.522], [-1.278, 4.276, 15.516], [0.027, 11.132, 15.548], [1.446, 4.322, 15.562], [0.02, 6.627, 15.565], [2.891, 6.52, 15.58], [1.45, 8.836, 15.587], [-1.295, 8.79, 15.588], [-2.7, 6.564, 15.612], [0.061, 2.109, 15.623], [0.703, 12.204, 17.799], [0.71, 3.19, 17.802], [0.703, 7.697, 17.792], [-0.632, 5.44, 17.762], [-0.633, 9.962, 17.773], [3.543, 7.7, 17.776], [2.205, 5.446, 17.788], [2.205, 9.97, 17.793], [-1.958, 7.709, 17.811], [0.012, 4.275, 19.978], [0.013, 8.791, 19.979], [0.007, 13.307, 19.979], [-1.271, 6.61, 19.972], [-1.272, 11.129, 19.983], [-1.276, 2.096, 19.978], [1.456, 6.569, 20.024], [1.45, 11.087, 20.04], [-2.715, 8.83, 20.037]]}, "structure_relaxed_in_r2scan": {"lattice_angstrom": [[4.17, 6.778, 0.0], [-4.17, 6.778, 0.0], [-1.151, -0.153, 37.775]], "species": ["Ta", "Ta", "Ta", "Si", "Si", "Si", "Si", "Si", "Si", "Si", "Si", "Si", "Si", "Si", "Si", "Ta", "Ta", "Ta", "S", "Ta", "S", "S", "S", "Cd", "Cd", "Cd", "S", "S", "Cd", "Cd", "S", "Cd", "S", "Cd", "S", "Cd", "S", "Cd", "S", "Cd", "S", "Cd", "S", "Cd", "S", "Cd", "S", "Cd", "S", "Cd", "S", "Cd", "S", "Cd", "S", "Cd", "S", "Cd", "S", "Cd", "S", "Cd", "Cd", "S", "S", "S", "Cd", "Cd", "S", "S", "S", "Ta", "Si", "Ta", "Si", "Si", "Ta", "Ta", "Si", "Si", "Si", "Si", "Si", "Ta", "Si", "Si", "Ta", "Si", "Ta", "Si", "Si", "Si", "Si", "Ta", "Ta", "Ta", "Si", "Si", "Si", "Si", "Si", "Si", "Si", "Si", "Si", "Ta", "Ta", "Ta"], "cartesian_positions_angstrom": [[-1.627, 6.713, -15.659], [2.562, 4.456, -15.628], [2.537, 8.97, -15.604], [1.104, 6.744, -15.551], [-0.18, 4.405, -15.548], [1.094, 2.227, -15.541], [3.987, 6.681, -15.529], [-0.182, 8.953, -15.51], [1.107, 11.253, -15.517], [-0.932, 3.362, -13.383], [1.872, 3.261, -13.413], [1.793, 7.86, -13.36], [-2.219, 5.554, -13.383], [-0.992, 7.854, -13.365], [3.217, 5.583, -13.324], [0.474, 5.573, -13.312], [0.477, 1.042, -13.287], [0.45, 10.123, -13.192], [1.529, 9.016, -11.133], [2.478, 6.791, -11.248], [-0.511, 11.272, -11.007], [0.295, 5.454, -10.842], [0.627, 0.934, -10.765], [-2.287, 5.135, -10.242], [1.483, 3.245, -10.051], [2.158, 6.677, -8.361], [-2.109, 4.378, -7.779], [2.027, 4.043, -7.73], [-2.061, 6.809, -7.128], [-0.084, 3.35, -6.589], [-0.156, 0.811, -6.614], [0.012, 10.124, -6.638], [0.21, 7.585, -6.649], [0.0, 0.003, -4.214], [0.0, 11.004, -4.214], [0.0, 6.781, -4.214], [0.0, 4.226, -4.214], [2.085, 3.392, -3.01], [-2.085, 7.615, -3.01], [-2.085, 3.392, -3.01], [2.085, 7.615, -3.01], [-2.085, 6.781, -0.602], [-2.085, 4.226, -0.602], [2.085, 6.781, -0.602], [2.085, 4.226, -0.602], [0.0, 10.169, 0.602], [0.0, 7.615, 0.602], [0.0, 3.392, 0.602], [0.0, 0.837, 0.602], [0.0, 6.781, 3.01], [0.0, 4.226, 3.01], [0.0, 0.003, 3.01], [0.0, 11.004, 3.01], [-2.085, 3.392, 4.214], [2.085, 7.615, 4.214], [2.085, 3.392, 4.214], [-2.085, 7.615, 4.214], [2.088, 6.806, 6.656], [2.113, 4.24, 6.611], [-2.034, 6.807, 6.615], [-1.943, 4.236, 6.625], [0.088, 10.111, 7.494], [0.102, 3.268, 7.893], [0.044, 0.711, 7.862], [0.008, 7.673, 7.874], [0.435, 4.717, 9.95], [-3.669, 6.364, 10.269], [-0.103, 7.27, 10.482], [1.255, 10.741, 10.745], [-2.488, 8.539, 10.949], [2.434, 7.515, 11.047], [-0.616, 3.043, 11.214], [0.107, 4.426, 13.184], [1.428, 11.082, 13.207], [-1.374, 11.144, 13.312], [-1.305, 6.55, 13.409], [1.429, 6.648, 13.349], [-2.777, 8.812, 13.398], [-0.13, 8.842, 13.375], [-0.016, 13.281, 13.436], [-1.208, 1.999, 13.452], [-1.341, 4.262, 15.487], [-0.001, 11.117, 15.491], [1.405, 4.28, 15.57], [-0.02, 6.61, 15.551], [2.814, 6.496, 15.565], [1.408, 8.824, 15.557], [-1.354, 8.769, 15.577], [-2.764, 6.554, 15.632], [0.007, 2.09, 15.601], [0.641, 12.198, 17.802], [0.646, 3.191, 17.794], [0.643, 7.692, 17.773], [-0.698, 5.434, 17.786], [-0.691, 9.959, 17.769], [3.484, 7.691, 17.783], [2.138, 5.44, 17.781], [2.154, 9.96, 17.763], [-2.022, 7.701, 17.808], [-0.051, 4.262, 19.997], [-0.033, 8.787, 19.988], [-0.05, 13.295, 19.989], [-1.323, 6.614, 19.991], [-1.336, 11.126, 19.986], [-1.339, 2.095, 19.992], [1.393, 6.565, 20.027], [1.412, 11.086, 20.025], [-2.777, 8.826, 20.036]]}}], "notes_on_the_results": {"notes": ["in cell 1 the two interfaces together are rich in the semiconductor's anions, as the search could choose among a face's endings and add atoms; a real contact with fewer to draw on could have another barrier", "at electron barriers under 0.18 eV the Fermi level is inside r²SCAN's own conduction band, whose electrons may hold the barrier up", "the search could add or remove atoms at the chemical potentials given, as if from a reservoir, and the interface energy includes what that gained; had the two crystals been their only source, with pure elements left over, the same cells would give 2.32 J/m², or less if those elements reacted in turn", "the calculated gap is 0.2 to 0.4 eV narrower than the measured one"]}, "run_times": ["structure search with the learned potential PET-MAD (108 atoms): 623 s on 16 vCPUs (Intel Xeon).", "r²SCAN relaxation in our DFT code (108 atoms): 253 s on 16 vCPUs (Intel Xeon).", "r²SCAN single point in our DFT code (108 atoms): 261 s on 16 vCPUs (AMD EPYC)."]}